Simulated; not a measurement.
{"formula": "KAsF6", "space_group": "R-3m", "property": "point defect", "of": {"defect": "Nd on K's site"}, "method": {"name": "HSE06 supercell at one k-point, with the atoms held where r²SCAN left them after a search in PBEsol, and corrected for its size, with the 4f electrons of Nd held in the core, as many as Nd³⁺ has", "program": "VASP 6.6.1, with our DFT code for the band gap and the permittivities, and pydefect 0.10.1 for the correction", "known_error": "This sort of defect wasn't checked systematically, but donors' levels deeper than 0.1 eV were 0.3 eV from measured ones on average, and anion vacancies' 0.5 eV; any level at which the 4f shell of Nd gains or loses an electron is missing, and so is any charge that needs one."}, "notes": ["Charges from +2 to 0 were calculated, in a supercell of 64 atoms whose images lie 9.8 Å apart. There, at one mean-value k-point, away from Γ, VASP relaxed eleven defect structures with PBEsol, and then, with r²SCAN, the best at each charge that the defect held. A relaxation stops, often at its first step in the second functional, once it is predicted to gain under 4 meV more in the first or 8 meV in the second, and that gain is counted. One that runs out of steps may have up to 50 meV left. The size correction (after Kumagai and Oba) uses a static permittivity of 4.6 to 5.3 by axis.", "Only the nearest neighbours are listed, so longer bonds may be left out.", "The remaining notes are on the crystal's structure and ground state.", "A measured crystal that otherwise matches it is reported with a distortion to a lower symmetry, which the calculated one lacks.", "The gap of a halide in r²SCAN is typically 25 to 35% too narrow, by our tests."], "caution": "Some of these results are doubtful; see the notes after them.", "structure": {"cell": {"a": 7.376, "c": 7.153}, "sites": [["K", "3a", 0, 0, 0], ["As", "3b", 0, 0, 0.5], ["F", "18h", 0.1104, 0.8896, 0.6424]], "relaxed_in": "r²SCAN", "starting_structure": "a calculated one from the Materials Project"}, "values": {"host_band_gap_eV": 7.96, "stable_charges": [2, 0], "further_charges_may_be_stable": true, "transition_levels": [{"charges": "+2/0", "above_valence_band_eV": 4.51, "below_conduction_band_eV": 3.45}]}, "ground_state": {"method": "r²SCAN", "program": "our DFT code", "energy_above_hull_meV_per_atom": 0, "magnetic_order": "none"}, "notes_on_the_results": {"notes": ["VASP then ran HSE06 on three of the defect's structures and on the perfect cell, with the atoms held. Those are the states that were stable in r²SCAN or might become so, and the hybrid hasn't tested any other charge. The valence-band top is the perfect cell's highest level, moved by r²SCAN's step from its k-point to the true top, and the gap of 8.0 eV is HSE06's by our DFT code.", "As the Fermi level rises through the gap, the defect's charge goes from +2 to 0. (+2/0) lies 4.51 eV above the valence-band top and 3.45 eV below the conduction-band bottom. It takes more than one electron at once (negative U), and there the charge +1 lies 0.45 eV higher. No negative state was found to be stable in the gap.", "Counting from the valence-band top, the study from r²SCAN's energies, in the same gap, has (+2/+1) at 3.53 eV; (+1/0) unsettled at 5.55 eV. That study's energy at a charge of +1 isn't plain r²SCAN's, whose self-interaction tends to spread a carrier. The trapped electron's energy is taken from its orbital, as calculated in the same structure without that carrier. Not all of that study's levels are settled.", "At a charge of +2, it has 12 F at 2.56 to 2.64 Å, where K had 12 F at 2.85 to 2.92 Å. At a charge of 0, it has 12 F at 2.20 to 2.96 Å, where K had 12 F at 2.85 to 2.92 Å, and lies 0.4 Å off the site.", "At a charge of 0, HSE06 leaves a force of 1.1 eV/Å, net of any in the perfect cell, on an atom, so that state might gain up to some tenths of an eV by relaxing. With self-interaction taken out, the study in r²SCAN traps an electron 4.43 eV from the conduction-band bottom, at a charge of +1. Methods can differ by half an eV or more on such a carrier, even on one structure.", "The 4f electrons of Nd are held in the core, so any band edge, level or trapping that they would bring is left out. No run was made at a negative charge, since the search stops where PBEsol shows no level of the defect's own for more electrons, so such a state isn't ruled out.", "HSE06 often makes so wide a gap too narrow, by a few tenths of an eV or, in the widest, by over 2 eV, so levels may lie further from one edge or both than is given, and one just inside the true gap may be missed.", "Another form of this crystal is 2 meV per atom lower, so this one may be unstable to a distortion that this supercell can't hold."]}, "run_times": {"this_property": ["Our DFT code, r²SCAN single point (8 atoms, 100 k-points): 7 s on 4 vCPUs (AMD EPYC).", "Our DFT code, HSE06 single point (8 atoms, 54 k-points): 8 s on 16 vCPUs (AMD EPYC).", "Our DFT code, r²SCAN single point with band energies (8 atoms, 160 k-points, bands at 4 k-points): 10 s on 4 vCPUs (AMD EPYC).", "Our DFT code, r²SCAN DFPT Γ-point phonons, permittivity and Born charges with their ground state (8 atoms, 100 k-points, further k-points of its own for the field's response): 16 s on 16 vCPUs (AMD EPYC).", "pydefect, finite-size charge corrections, 14 runs: 2 to 4 s each on 4 vCPUs (AMD EPYC), summing to 39 s.", "Its runs, timed or not, include those on the perfect crystal, and the semilocal search for the defect's structures."]}}